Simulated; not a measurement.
{"formula": "Y2Cu2Ga", "space_group": "C2/c", "property": "Bader charges", "method": {"name": "r²SCAN, with Bader's analysis of the density", "program": "our DFT code", "known_error": "In our tests on over 100 crystals, our DFT code's and VASP's mean charges of an element differed by 0.01 e in the median, and by about 0.3 e at most, in perchlorates, where our DFT code's match a calculation with all the electrons."}, "notes": ["A Bader charge is not an oxidation state: in a salt it's usually smaller, and in an alloy it also counts how the atoms share the space.", "Our own script averages the atoms' charges, and gives any maximum of the density on a bond between two like atoms of a non-metal or metalloid to those atoms.", "Electrons between the atoms, as in an electride, count as an atom's unless the density has a maximum there."], "values": {"mean_charges_e": {"Y": 1.56, "Cu": -1.06, "Ga": -0.99}, "mean_basin_volumes_Å3": {"Y": 16.7, "Cu": 20.2, "Ga": 23.8}}, "structure": {"cell": {"a": 9.434, "b": 5.473, "c": 7.785, "beta": 103.53}, "sites": [["Y", "8f", 0.1489, 0.1453, 0.1497], ["Cu", "8f", 0.137, 0.3629, 0.4992], ["Ga", "4e", 0, 0.649, 0.25]], "relaxed_in": "r²SCAN", "starting_structure": "a calculated one from the Alexandria database"}, "ground_state": {"method": "r²SCAN", "program": "our DFT code", "energy_above_hull_meV_per_atom": 32, "magnetic_order": "none"}, "run_times": {"this_property": ["Our DFT code, r²SCAN single point with Bader charges (10 atoms, 486 k-points): 21 s on 16 vCPUs (Intel Xeon)."]}}